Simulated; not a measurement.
{"formula": "Cs3Re3S4I4", "space_group": "Fm-3m", "property": "refractive index and optical absorption", "method": {"name": "r²SCAN with spin–orbit coupling, by independent particles, with the shift that would give HSE06's gap without the coupling, and without excitons, local fields or phonons", "program": "dft", "known_error": "In our tests it missed 15 measured gaps of compounds of Tl, Pb or Bi by 0.4 eV on average, mostly too low, and eight refractive indices were 4% too high."}, "notes": ["Each transition is smeared by 0.1 eV, which limits how well an onset is placed.", "The onsets share the error of HSE06's gap. We have no test on such crystals, and in our tests on other compounds of early transition metals HSE06 was usually wider than the measured gap, mostly an edge of absorption, by 0.4 to 1.0 eV.", "The remaining notes are on the crystal's structure and ground state.", "The gap in r²SCAN+rVV10 is typically 20 to 30% too narrow, by our tests.", "With spin–orbit coupling a gap in r²SCAN+rVV10 is usually too narrow, so it needn't be nearer the real one than the gap without."], "caution": "The crystal's structure or ground state is in some doubt; see the notes after the results.", "structure": {"cell": {"a": 15.795}, "sites": [["Cs", "24d", 0, 0.25, 0.25], ["Re", "24e", 0.1159, 0, 0], ["S", "32f", 0.1076, 0.1076, 0.1076], ["I", "8c", 0.25, 0.25, 0.25], ["I", "24e", 0.2928, 0, 0]], "relaxed_in": "r²SCAN+rVV10", "starting_structure": "a measured one from the Crystallography Open Database"}, "values": {"refractive_index_at_long_wavelengths": 2.26, "electronic_permittivity": 5.09, "refractive_index_at_589_nm": 2.4, "abbe_number": 10, "onset_of_direct_absorption_at_1_per_μm_eV": 3.07, "onset_above_band_gap_eV": 0.1, "onset_of_direct_absorption_at_10_per_μm_eV": 3.42, "direct_absorption_at_589_nm_per_μm": 0, "efficiency_of_an_ideal_solar_cell_0.5_μm_thick_by_direct_absorption_percent": 3.8}, "ground_state": {"method": "r²SCAN+rVV10", "program": "dft", "energy_above_hull_meV_per_atom": 0, "magnetic_order": "none"}, "notes_on_the_results": {"notes": ["Every transition is moved up by 0.56 eV, which without the coupling would make the least direct gap 3.31 eV, as in HSE06. The coupling narrows r²SCAN's least direct gap by 0.30 eV, to 2.45 eV, which the shift makes 3.01 eV. It narrows r²SCAN's band gap by 0.31 eV, and the same change turns the 3.28 eV in HSE06 into 2.97 eV.", "Up to 10 eV, the mean ε₂, smoothed by 0.1 eV, has peaks of 6.2 at 4.2 eV, 6.1 at 6.0 eV, 6.0 at 6.9 eV and 4.6 at 8.8 eV.", "Sunlight (AM1.5G) offers 2.0 mA/cm² above the band gap of 2.97 eV, of which a film 500 nm thick on a mirror, with no reflection at its front, absorbs 1.6. With only the radiative loss of a perfect absorber with that gap, a film's efficiency would be 3.8%.", "Without the coupling, by the same functional and shift, absorption would reach 1 per μm at 3.38 eV, which is 0.10 eV above its band gap of 3.28 eV; the index at 589 nm would be 2.39; the Abbe number would be 11.3; a film's efficiency would be 1.9%.", "The remaining notes are on the crystal's structure and ground state.", "The ground state's band edges weren't searched for again with spin–orbit coupling, so its gap with that may be too wide."]}, "run_times": {"this_property": ["r²SCAN single point, 2 runs (28 atoms): 14 s (2×2×2 k-mesh) and 28 s (4×4×4 k-mesh) on 4 vCPUs (AMD EPYC).", "r²SCAN single point with band energies (28 atoms, 2×2×2 k-mesh, bands at 8 k-points): 11 s on 16 vCPUs (AMD EPYC).", "r²SCAN single point with band energies (28 atoms, 2×2×2 k-mesh, bands at 5 k-points): 19 s on 4 vCPUs (AMD EPYC).", "HSE06 single point with band energies (28 atoms, 2×2×2 k-mesh, bands at 1 k-point): 21 s on 32 vCPUs (AMD EPYC).", "r²SCAN+SOC single point with band energies (28 atoms, 2×2×2 k-mesh, with a search for the band edges over many further k-points): 19 s on 16 vCPUs (AMD EPYC).", "r²SCAN+SOC single point with independent-particle optics (28 atoms, 3×3×3 k-mesh, 12×12×12 k-mesh for the optics, 722 bands): 19 min on 16 vCPUs (AMD EPYC).", "r²SCAN single point with independent-particle optics (28 atoms, 3×3×3 k-mesh, 12×12×12 k-mesh for the optics, 361 bands): 2.5 min on 16 vCPUs (AMD EPYC).", "r²SCAN single point with independent-particle optics (28 atoms, 16 k-points, 361 bands, k·p interpolation between the k-points): 1.8 min on 4 vCPUs (AMD EPYC).", "Together these used 6.3 vCPU-hours."]}}